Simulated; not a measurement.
{"formula": "ScTiFe4", "space_group": "F-43m", "property": "surface energy and work function", "of": {"face": "(1 1 0)", "termination": "half a plane of Fe, with ScTiFe2 at 1.23 Å beneath it as cut"}, "method": {"name": "r²SCAN on a slab", "program": "dft", "known_error": "In our r²SCAN tests on four faces of Fe and Ni, work functions were 0.25 to 1.0 eV too low, and Fe's mean surface energy matched measurement; other magnets' are untested."}, "notes": ["The slab was started in the crystal's magnetic order, and no other was tried at the face.", "The surface stress is rough: in our test on one face of a metal, it went from 0.8 to 1.9 N/m with the mesh and the thickness.", "The moments are sizes, for each element's outermost atoms, however deep those lie. Each is within a sphere whose radius is about 0.4 of its atom's shortest bond, so a change in that bond at the face changes the value by that alone.", "The cut leaves half of one plane on each side, and a face that ends in a whole plane can have very different values.", "The cut breaks 20.5 Sc–Fe (2.88 Å), 20.5 Ti–Fe (2.88 Å), 17.6 Fe–Fe (2.45 to 2.46 Å) and 5.9 Sc–Ti (3.01 Å) bonds per nm², for the two new faces together.", "The slab is bare and stoichiometric. A learned potential (PET-OMat) chose its cut and starting positions, from which r²SCAN relaxed it. A reconstruction may have been missed, and no other thickness was tried.", "The remaining notes are on the crystal's structure and ground state.", "r²SCAN can give a metal moments that are too large, or that the real one lacks, and can choose the wrong order."], "values": {"surface_energy_J_per_m2": 2.42, "work_function_eV": 3.81, "tensile_surface_stress_averaged_over_directions_N_per_m": 1.2, "outer_atoms_move_out_from_slab_middle_A": {"Fe": -0.1}, "moment_within_spheres_of_topmost_atoms_μB": {"Fe": 2.96, "Sc": 0.54, "Ti": 1.42}, "their_moment_within_spheres_in_the_crystal_μB": {"Fe": 2.55, "Sc": 0.58, "Ti": 1.4}}, "structure": {"cell": {"a": 6.947}, "sites": [["Sc", "4a", 0, 0, 0], ["Ti", "4c", 0.25, 0.25, 0.25], ["Fe", "16e", 0.6251, 0.6251, 0.6251]], "relaxed_in": "r²SCAN", "starting_structure": "a calculated one from the Alexandria database", "slab": {"atoms": 60, "thickness_A": 12.3, "surface_cell": {"a": 6.95, "b": 9.82, "gamma": 90.0}}}, "ground_state": {"method": "r²SCAN", "program": "dft", "energy_above_hull_meV_per_atom": 0, "magnetic_order": "ferrimagnetic"}, "notes_on_the_results": {"notes": ["Another cut of this face gives 2.43 J/m², as the mean of its two sides.", "Another cut of this face gives 2.44 J/m², as the mean of its two sides."]}, "run_times": {"this_property": ["The learned potential PET-OMat, first guess at the structure, which DFT may not use (6 atoms): 12 s on 4 vCPUs (AMD EPYC).", "The learned potential PET-OMat, screening and relaxations of candidate slabs, 4 runs (at most 96 atoms): from 31 s (1 face) to 1.9 min (7 faces) on 16 vCPUs, summing to 3.7 min.", "r²SCAN relaxation in a fixed cell, 8 runs (spin-polarised, cell with vacuum): from 32 s (18 atoms, 64 k-points, 5 steps) to 8.7 min (60 atoms, 24 k-points, 5 steps) on 16 vCPUs, summing to 30 min.", "r²SCAN single point, 13 runs (spin-polarised): from 19 s (18 atoms, 121 k-points, cell with vacuum) to 7.5 min (36 atoms, 64 k-points, cell with vacuum) on 16 vCPUs, summing to 44 min.", "r²SCAN single point, 2 runs (6 atoms, spin-polarised): 3.3 min (2,057 k-points) and 3.5 min (2,299 k-points) on 4 vCPUs (Intel Xeon).", "Together these used 21 vCPU-hours.", "These runs were for 8 cuts of its faces together."]}}